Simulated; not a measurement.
{"formula": "Ag3Ni(PO4)2", "space_group": "C2/m", "property": "magnetic ground state among collinear orders", "method": {"name": "r²SCAN+U (U = 2.4 eV on Ni)", "program": "dft", "known_error": "On oxides and halides with a U in our tests, it told rightly whether a magnet has a net moment or is an antiferromagnet in 158 of 184, missed measured ordered moments by 0.3 μB on average, and gave an order to 10 of 11 that really have none. Its competing phases and elements may have used one too. Put on one zero, their energies agreed within 0.13 meV per atom in nine of ten, but about one magnetic run in fifty ended in another state."}, "notes": ["The moments are spins alone, and a site's is that within a sphere whose radius is about 0.4 of its atom's shortest bond.", "A label such as Ag1 counts that element's sites, in the structure's order.", "The polarisation is averaged over about 0.1 eV.", "Moments that are too large can reverse the polarisation's sign, as they do in iron."], "caution": "Some of these results are doubtful; see the notes after them.", "values": {"magnetic_order": "ferromagnetic", "kind_of_order_is_decided_in_this_method": true, "net_moment_μB_per_formula_unit": 1.02, "magnetisation_T": 0.073, "site_moments_μB": {"Ag1": -0.25, "Ag2": -0.12, "Ni": 1.74, "O2": -0.09}, "spin_polarisation_at_fermi_level_percent": 73}, "structure": {"cell": {"a": 8.725, "b": 5.494, "c": 6.843, "beta": 94.24}, "sites": [["Ag", "2a", 0, 0, 0], ["Ag", "4i", 0.3157, 0, 0.7695], ["Ni", "2c", 0, 0, 0.5], ["P", "4i", 0.3406, 0, 0.2794], ["O", "4i", 0.2287, 0, 0.4408], ["O", "4i", 0.2463, 0, 0.0784], ["O", "8j", 0.0545, 0.2711, 0.71]], "relaxed_in": "r²SCAN+U (U = 2.4 eV on Ni)", "starting_structure": "a calculated one, made by putting other elements into a structure from the Materials Project or the Crystallography Open Database and relaxing it with the learned potential PET-OMat"}, "ground_state": {"method": "r²SCAN+U", "program": "dft", "energy_above_hull_meV_per_atom": 21}, "notes_on_the_results": {"notes": ["By their coarse meshes of k-points, the list's energies can be several meV off.", "In a separate calculation of its elastic constants at 0 K, a strain lowered the structure's energy, so it came out mechanically unstable. These values are for it undistorted.", "This is the lowest state found from 13 collinear starts. The list's distances and energies, per Ni, are from rougher runs with fewer k-points, on the structure relaxed from parallel spins. With the full k-points, and relaxed only where that promised a gain, the best other state lies 6.6 meV per Ni higher. The list leaves out further states, from −10.0 up.", "The electrons with a U may settle in several states, and this is the lowest that a search found in this cell.", "The ground state's Fermi level lies about 0.4 eV below a gap of about 2.1 eV, with 1 hole between them for every 14 atoms. The minority spin has a gap of 2.48 eV, with the Fermi level within 0.05 eV of its lower edge.", "The crystal comes out as a metal with its U, which suits insulators: a U favours moments, and an order of charges or orbitals that would open a gap can be missed."]}}